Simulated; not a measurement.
{"formula": "LuZn3P3", "space_group": "P6_3/mmc", "property": "orbital make-up of the electronic states", "method": {"name": "r²SCAN, with Löwdin's projections of the states", "program": "our DFT code", "known_error": "In our tests on 61 crystals, our DFT code and VASP agreed within 0.05 eV on a centre and 1 point on a share nine times in ten, but another choice of orbitals often changes a share by 10 to 60% of itself, and typically moves a centre by 0.1 eV, or by 0.3 for an early metal's d and 0.7 for a metal's p."}, "notes": ["Our DFT code projects the states on free atoms' orbitals, made orthogonal by Löwdin's method, and our own script averages over energy, so counts and shares are approximate.", "A shell's centre is the mean energy of the middle 80% of its filled states, over all its element's atoms, and its marks are the means around their 10% and 90% points. Its count includes its share of the bonds, so a formally empty shell has one too.", "In our tests against measurement (in arXiv:1505.05245 and arXiv:2007.11150), r²SCAN put the d states of Zn and Cd 1.6 to 3.2 eV too high.", "The shares of the highest filled and the lowest empty state are means over any states that are degenerate with them. Those within 0.3 eV can differ, since a flatter band nearby can outweigh that state.", "The rest of the states lies in shells that aren't named, such as most elements' outer s, or in no orbital, as between the atoms. Most metals' empty p shells aren't projected on, so their neighbours' counts and shares take in part of that weight.", "The d shell of Lu is wide enough to take in part of the neighbours' states, so its weight in the filled states can be too high.", "r²SCAN puts Lu's filled 4f levels too high, so their centre is too shallow.", "These states are calculated without spin–orbit coupling, which would split Lu 4f."], "values": {"filled_shells": {"Lu 5d": {"electrons_per_atom": 2.1, "centre_eV": null, "lower_mark_eV": null, "upper_mark_eV": -1.9}, "Lu 4f": {"electrons_per_atom": 14.0, "centre_eV": -5.57, "lower_mark_eV": -5.6, "upper_mark_eV": -5.5}, "Zn 3d": {"electrons_per_atom": 10.0, "centre_eV": -7.6, "lower_mark_eV": -7.9, "upper_mark_eV": -6.9}, "P 3p": {"electrons_per_atom": 4.5, "centre_eV": -3.3, "lower_mark_eV": -6.5, "upper_mark_eV": -1.4}}, "shares_within_0.3_eV_of_the_valence_band_top_percent": {"P 3p": 85, "Zn 3d": 7, "Lu 5d": 2, "the rest": 6}, "shares_within_0.3_eV_of_the_conduction_band_bottom_percent": {"Lu 5d": 58, "P 3p": 17, "Zn 3d": 2, "the rest": 23}, "shares_of_the_highest_filled_state_percent": {"P 3p": 88, "Zn 3d": 7, "the rest": 5}, "shares_of_the_lowest_empty_state_percent": {"Lu 5d": 56, "P 3p": 15, "Zn 3d": 2, "the rest": 27}}, "structure": {"cell": {"a": 3.941, "c": 19.655}, "sites": [["Lu", "2a", 0, 0, 0], ["Zn", "2c", "1/3", "2/3", 0.25], ["Zn", "4f", "1/3", "2/3", 0.6282], ["P", "2d", "1/3", "2/3", 0.75], ["P", "4f", "1/3", "2/3", 0.0823]], "relaxed_in": "r²SCAN", "starting_structure": "a calculated one, made by putting other elements into a structure from the Materials Project or the Crystallography Open Database and relaxing it with the learned potential PET-OMat"}, "ground_state": {"method": "r²SCAN", "program": "our DFT code", "energy_above_hull_meV_per_atom": 0, "magnetic_order": "none"}, "notes_on_the_results": {"notes": ["Part of Lu 5d lies far down, among the s bands, which pull its lower mark down to −11.2 eV, and can pull its centre too, which comes out at −4.58 eV, so neither is given as a value.", "Energies are from the valence-band top, and states are counted down to −12 eV, or −17 for Lu 5d, Zn 3d and P 3p. A shell may have gaps between its marks, so its centre is a mean and needn't be a level. Weight in a distant band can pull a mark far out, and the centre too.", "The remaining notes are on the crystal's structure and ground state.", "At its size, the gap in r²SCAN is typically 20 to 40% too narrow, by our tests, and can be under half the real one."]}, "run_times": {"this_property": ["Our DFT code, r²SCAN single point with density of states (14 atoms, 243 k-points, 768-point k-mesh for the density of states): 23 s on 16 vCPUs (Intel Xeon)."]}}